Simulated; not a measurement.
{"formula": "Ti2Pd3Au2", "space_group": "C2/m", "property": "electric field gradients and quadrupole couplings", "method": {"name": "r²SCAN", "program": "our DFT code", "known_error": "These runs use's own PAW data, which differ from the ground state's."}, "notes": ["The gradients are for atoms at rest. Vzz is the tensor's principal value of largest size. A coupling is the size of eQVzz/h, for the isotope's tabulated quadrupole moment Q (Stone, IAEA, INDC(NDS)-0833, 2021). A site's number counts its element's sites in the structure's order.", "Spin–orbit coupling is left out, which can move the gradients at and beside Au. In our tests it moved some heavy elements' by next to nothing, and Bi's in Bi₂Se₃ by over half."], "caution": "Some of these results are doubtful; see the notes after them.", "values": {"sites": {"Ti": {"Vzz_1e21_V_per_m2": 0.95, "asymmetry": 0.98, "isotope": "49Ti", "quadrupole_coupling_size_MHz": 5.68, "highest_NQR_line_MHz": 1.09}, "Pd1": {"Vzz_1e21_V_per_m2": -8.72, "asymmetry": 0.53, "isotope": "105Pd", "quadrupole_coupling_size_MHz": 139, "highest_NQR_line_MHz": 39.8}, "Pd2": {"Vzz_1e21_V_per_m2": -4.88, "asymmetry": 0.3, "isotope": "105Pd", "quadrupole_coupling_size_MHz": 77.9, "highest_NQR_line_MHz": 22.9}, "Au": {"Vzz_1e21_V_per_m2": -6.45, "asymmetry": 0.78, "Vzz_axis": "at 72° to its shortest bond (to Ti)", "isotope": "197Au", "quadrupole_coupling_size_MHz": 85.3, "highest_NQR_line_MHz": 46.8}}}, "structure": {"cell": {"a": 8.827, "b": 3.969, "c": 6.464, "beta": 101.87}, "sites": [["Ti", "4i", 0.2993, 0, 0.8267], ["Pd", "2a", 0, 0, 0], ["Pd", "4i", 0.1401, 0, 0.4256], ["Au", "4i", 0.4113, 0, 0.2604]], "relaxed_in": "r²SCAN", "starting_structure": "a calculated one from the Alexandria database"}, "ground_state": {"method": "r²SCAN", "program": "our DFT code", "energy_above_hull_meV_per_atom": 84, "magnetic_order": "none"}, "notes_on_the_results": {"notes": ["By Löwdin's projections in our DFT code, Au's d orbitals hold 9.57 electrons, and dxy + dx²−y² − (dxz + dyz)/2 − dz² is −0.01, with z along the axis of Vzz. These counts move charge from anions to cations, so they compare only between sites with like neighbours, and to about 0.03 electron. A positive imbalance makes Vzz more positive, but uneven p orbitals, which aren't counted, often outweigh it.", "The gradient at Pd1 and Pd2 is what is left of large parts that cancel. In our repeats of gradients over 0.3 × 10²¹ V/m² that passed our other checks, our DFT code's and VASP's sizes differed by over a quarter at 3 of 36 sites of Pd.", "The gradient at Au is less sure than the known error says. Those of linear gold(I) were 11 to 38% too small, and those of square-planar gold(III) up to 1.9 mm/s off, most of all where the measured one is near zero.", "At Ti, Pd1 and Pd2, a coarser mesh of k-points may change the gradient by up to a quarter, or by 0.04 × 10²¹ V/m² where it is small.", "Where the asymmetry is near 1, Vzz's sign and axis say little."]}, "run_times": {"this_property": ["Our DFT code, r²SCAN single point with electric field gradients (7 atoms, 3,750 k-points): 2.1 min on 16 vCPUs (Intel Xeon).", "Our DFT code, r²SCAN single point with electric field gradients on a coarser k-mesh as a check (7 atoms, 1,728 k-points): 2.6 min on 4 vCPUs (Intel Xeon).", "Our DFT code, r²SCAN single point (7 atoms, 784 k-points): 55 s on 4 vCPUs (Intel Xeon).", "Together these used 48 vCPU-minutes."]}}